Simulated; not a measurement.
{"material": "amorphous Ni₈₀P₂₀", "nominal_atomic_percent": {"Ni": 80, "P": 20}, "how_its_cells_were_made": "The learned potential PET-MAD-S 1.6 cooled 6 melts of about 100 atoms (starting temperature 1500 to 1800 K) at 17 to 20 K/ps, with its pressure corrected to DFT's, to 45% of their starting temperature, and then to 300 K in a few ps. VASP, in r²SCAN at one k-point, with collinear spin from a ferromagnetic start, then relaxed each glass's atoms and volume at 0 K. So fast a quench leaves more disorder than a real glass has, and the composition may really crystallise or unmix.", "cell": "Number 2 of 6. One cell's values scatter about the glass's.", "atoms_in_the_cell": {"Ni": 80, "P": 20}, "structure": {"method": "A learned potential's quench, relaxed in r²SCAN by VASP.", "cubic_cell_side_angstrom": 10.245, "positions_angstrom": {"Ni": [[0.37, 8.94, 1.77], [1.84, 3.58, 6.83], [8.89, 2.92, 7.01], [4.89, 0.02, 7.88], [9.18, 9.46, 5.65], [0.94, 7.04, 8.34], [7.11, 0.56, 1.23], [0.98, 8.41, 6.5], [9.13, 9.81, 10.21], [3.02, 8.42, 2.29], [8.96, 8.33, 8.12], [5.28, 8.01, 8.93], [5.65, 2.42, 6.04], [7.7, 1.24, 5.59], [5.3, 0.03, 5.33], [2.99, 8.4, 8.14], [1.11, 2.92, 0.5], [1.89, 8.1, 0.13], [3.33, 6.37, 9.35], [0.79, 9.51, 8.63], [7.55, 4.87, 2.48], [9.51, 5.54, 3.97], [9.0, 8.02, 3.6], [0.95, 4.67, 2.28], [1.94, 5.24, 4.61], [1.58, 1.06, 5.09], [6.98, 9.84, 9.18], [2.75, 6.21, 6.8], [7.46, 7.53, 10.02], [5.73, 2.8, 8.39], [6.98, 9.2, 6.92], [4.78, 8.12, 6.48], [9.5, 1.56, 1.39], [7.2, 10.06, 3.7], [1.02, 1.54, 7.65], [4.85, 7.22, 1.07], [0.88, 5.64, 0.12], [9.2, 4.0, 0.75], [5.65, 4.1, 3.98], [3.85, 1.61, 4.13], [7.64, 4.21, 8.63], [7.88, 3.75, 4.87], [5.3, 8.17, 3.96], [3.9, 4.0, 5.61], [2.07, 0.3, 2.66], [1.0, 9.08, 4.19], [0.18, 5.26, 6.62], [5.68, 5.4, 9.52], [3.72, 6.1, 3.11], [0.02, 3.73, 8.75], [9.69, 0.83, 3.74], [3.47, 1.81, 6.76], [4.76, 6.11, 5.25], [1.44, 0.5, 0.35], [6.06, 4.63, 6.69], [3.65, 9.72, 0.02], [2.93, 4.37, 0.54], [7.67, 2.34, 2.77], [2.99, 9.72, 6.17], [7.96, 1.89, 9.43], [5.13, 4.76, 1.62], [6.97, 8.18, 2.09], [0.1, 3.25, 4.99], [9.19, 6.59, 1.49], [1.13, 6.95, 2.85], [3.28, 3.74, 2.91], [1.17, 2.39, 2.84], [5.26, 1.24, 10.19], [7.12, 6.17, 4.7], [3.85, 4.27, 8.1], [2.85, 7.63, 4.82], [5.28, 2.4, 2.2], [2.98, 2.23, 9.18], [8.98, 0.47, 7.77], [9.11, 5.99, 8.95], [7.03, 6.74, 7.6], [3.19, 1.87, 1.34], [4.85, 10.2, 2.34], [6.77, 3.32, 0.57], [8.96, 7.09, 6.05]], "P": [[4.84, 6.25, 7.6], [7.61, 5.43, 0.31], [8.24, 5.05, 6.66], [2.73, 0.28, 8.32], [1.74, 5.01, 8.44], [9.45, 3.51, 2.95], [0.64, 6.95, 4.99], [5.9, 6.32, 2.92], [2.26, 3.06, 4.67], [6.81, 1.15, 7.58], [4.67, 3.33, 10.2], [9.96, 7.79, 10.05], [9.87, 1.27, 5.92], [10.09, 1.57, 9.49], [8.75, 9.81, 2.21], [2.67, 6.43, 1.28], [3.47, 9.63, 4.07], [6.09, 1.74, 4.08], [5.72, 9.17, 0.55], [7.27, 8.32, 5.03]]}}, "density": {"method": "The volume that VASP's r²SCAN gave after the learned potential's quench.", "known_error": "Against 31 measured amorphous metals it was 3% high on average, and its root-mean-square error in a change was 9%.", "g_per_cm3": 8.21}}